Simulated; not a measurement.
{"formula": "V7Mo3Cr2", "space_group": "I4/mmm", "property": "orbital make-up of the electronic states", "method": {"name": "r²SCAN, with Löwdin's projections of the states", "program": "our DFT code", "known_error": "In our tests on 61 crystals, our DFT code and VASP agreed within 0.05 eV on a centre and 1 point on a share nine times in ten, but another choice of orbitals often changes a share by 10 to 60% of itself, and typically moves a centre by 0.1 eV, or by 0.3 for an early metal's d and 0.7 for a metal's p."}, "notes": ["Our DFT code projects the states on free atoms' orbitals, made orthogonal by Löwdin's method, and our own script averages over energy, so counts and shares are approximate.", "A shell's centre is the mean energy of the middle 80% of its filled states, over all its element's atoms, and its marks are the means around their 10% and 90% points. Its count includes its share of the bonds, so a formally empty shell has one too.", "Energies are from the Fermi level, and states are counted down to −17 eV. A shell may have gaps between its marks, so its centre is a mean and needn't be a level. Weight in a distant band can pull a mark far out, and the centre too.", "Densities of states are of both spins, and are converged to about 5%, except beside narrow peaks and in dips. Those at the Fermi level are averaged over about 0.1 eV, so beside a steep edge they take in its tail.", "The rest of the states lies in shells that aren't named, such as most elements' outer s, or in no orbital, as between the atoms. Most metals' empty p shells aren't projected on, so their neighbours' counts and shares take in part of that weight.", "The remaining notes are on the crystal's structure and ground state.", "r²SCAN puts the magnetic metals Cr, Fe and Co too low in energy beside many of their compounds, so one that has been made can seem unstable, most of all where that element is among its competing phases.", "r²SCAN can give a metal moments that are too large, or that the real one lacks, and can choose the wrong order."], "structure": {"cell": {"a": 4.25, "c": 18.115}, "sites": [["V", "2a", 0, 0, 0], ["V", "4d", 0, 0.5, 0.25], ["V", "8g", 0, 0.5, 0.0852], ["Mo", "2b", 0, 0, 0.5], ["Mo", "4e", 0, 0, 0.3316], ["Cr", "4e", 0, 0, 0.1649]], "relaxed_in": "r²SCAN", "starting_structure": "a calculated one from the Alexandria database"}, "values": {"filled_shells": {"V 3d": {"electrons_per_atom": 3.9, "centre_eV": -1.56, "lower_mark_eV": -3.3, "upper_mark_eV": -0.3}, "Mo 4d": {"electrons_per_atom": 5.5, "centre_eV": -2.17, "lower_mark_eV": -3.7, "upper_mark_eV": -0.6}, "Cr 3d": {"electrons_per_atom": 5.1, "centre_eV": -1.64, "lower_mark_eV": -3.2, "upper_mark_eV": -0.4}}, "states_at_the_fermi_level_per_eV_per_atom": 0.97, "mean_states_per_eV_per_atom_in_ranges_from_the_fermi_level": {"−1.5 to 0 eV": 1.47, "−0.3 to 0 eV": 1.26, "0 to 0.3 eV": 0.74, "0 to 1.5 eV": 0.64}, "shares_at_the_fermi_level_percent": {"V 3d": 58, "Cr 3d": 16, "Mo 4d": 11, "the rest": 14}, "states_at_the_fermi_level_per_eV_per_atom_of_its_element": {"V 3d": 0.98, "Mo 4d": 0.43, "Cr 3d": 0.96}}, "ground_state": {"method": "r²SCAN", "program": "our DFT code", "energy_above_hull_meV_per_atom": 45, "magnetic_order": "ferrimagnetic"}, "notes_on_the_results": {"notes": ["Within 1.5 eV of the Fermi level the density of states, per eV and atom and averaged over about 0.1 eV, is highest (1.69) at −0.60 eV. It stays above half of that from −2.43 to +0.08 eV, which reaches beyond those 1.5 eV. Within 1.5 eV of the Fermi level it is lowest (0.43) at +1.10 eV."]}, "run_times": {"this_property": ["Our DFT code, r²SCAN single point with density of states (12 atoms, 9×9×9 k-mesh, 16×16×16 k-mesh for the density of states, spin-polarised): 1.8 min on 16 vCPUs (AMD EPYC)."]}}